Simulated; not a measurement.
{"step": "Ru(MeCp)2* + H* → Ru(MeCp)* + MeCpH*", "covered_by": "H*, 16 in the cell, or 10.1 a nm²", "abbreviations": {"MeCpH": "1-methylcyclopentadiene, C6H8", "MeCp": "methylcyclopentadienyl, C6H7"}, "face": "Ru(0001)", "about": "Part of a network of reactions for the thermal atomic layer deposition of Ru on itself. The slab was cut from the crystal at rev-vdW-DF2's lattice (a = 2.711, c = 4.276 Å), and is 6.4 Å thick, with its lowest 50% of atoms held. In rev-vdW-DF2's tests of this slab with Cl, CO and an adatom, a finer k-mesh than the energies' moved an energy of adsorption by up to 0.01 eV (0.5%), a wider cell (where the site was the same) by 0.01 eV (0.6%), and more held layers by 0.07 eV (3.3%), where the percentages are of those energies' mean size.", "method": "Plane-wave PAW DFT in our DFT code. rev-vdW-DF2 made the structures and vibrations, from starts that learned potentials proposed, and r²SCAN+rVV10, optB88-vdW and RPBE are single points on those structures. optB88-vdW is close kin to rev-vdW-DF2, so their agreement shows little. RPBE has no dispersion, so it binds large fragments too weakly, to the slab and to each other. A star marks what is adsorbed. Energies are electronic, with no zero-point energy unless they say so. PET-MAD ran with D3 dispersion. The slab is Ru100, with its lowest 50 atoms held, in a cell of 1.59 nm² by 27.5 Å, with a dipole correction. Its k-mesh is 2×2 shifted for structures and 3×3 shifted for energies, which are extrapolated from a Gaussian smearing of 0.2 eV. Each energy had a search for lower electronic states. rev-vdW-DF2's also tested for a magnet, and the other methods have spin only where it found one. In a bond or a structure the slab's atoms are marked (s) and the layer's (l), and z is from the slab's highest atom under the layer alone. Atoms count as bonded within 1.22 times the sum of their covalent radii plus 0.1 Å, and hollows of different stacking aren't told apart. Wavenumbers are with the slab held still, so by the reduced mass the stretch of a bond to one of its atoms is too low, by up to about half where that atom is much the lighter. The layer is held still too, so the stretch of a heavy atom's bond to one of its light atoms can be several times too low. The layer's copies are spectators, and whatever the equation names is added to them. Every structure has that same count, which stay whole on the slab but are arranged anew, and its energy is taken against the layer alone, as its own search arranged it, which needn't be the lowest way. What is added can squeeze the spectators into the rest of a small cell, which can cost more than on a wide face at this coverage. Only a metal atom that is added, bare or in a complex, may bond to spectators, and not if one of its ligands is their like. Any other bond to one counts as another species, and so as another step. Whether such a layer would form, or last at a process's temperature, isn't tested here. Each reactant and product is at its lowest found, in a cell of its own with the whole layer. But Ru(MeCp)2* was sought by landing the free molecule, so a lower form may lie behind a barrier. A path may pass through such a form, and the values still count from the given one.", "the_layer_alone_in_rev-vdW-DF2": {"copies_by_their_bonds": {"H to 3 Ru": 16}}, "search": "The learned potential PET-MAD began 64 scans, and refined the lowest. DFT tried 4 of its lowest paths, and a lower one may exist. Moves between sites, of the spectators too, are taken to be faster than the step.", "known_errors": ["Against 15 barriers of small molecules on Ru, Rh, Ir and NiAl, derived from measurements (three are those of functionals that match molecular beams, one of them RPBE), the mean absolute error was 0.41 eV (46% of the mean size) in rev-vdW-DF2, 0.50 (55%) in r²SCAN+rVV10, 0.35 (39%) in optB88-vdW and 0.16 (18%) in RPBE. On average rev-vdW-DF2 put the 7 from the gas 0.56 eV (77%) too low, the 5 splittings on the surface 0.29 eV (31%) too low and the 3 recombinations 0.28 eV (22%) too high. In rev-vdW-DF2, 29 differences between them of over 0.2 eV (0.87 on average) were 58% off, and 86% had the right sign. So rev-vdW-DF2 missed our pass mark (0.2 eV and 25%, with differences under 50% off and 85% right in sign). RPBE met it. Trends between faces are barely tested. No measured case had a halogen, a precursor or a large ligand, or was on Mo or a silicide.", "In all 26 whole reactions that were checked against tabulated enthalpies (of metal halides, carbonyls and RuO₄), all four methods put the way from the gaseous precursor to the film too far uphill, by a mean 1.6 to 1.9 eV a molecule (47% to 57% of the mean size). Their spread doesn't show this error, and how it's shared among the steps is unknown.", "That check is of clean faces. Among spectators only two values were checked, water's binding among O on Ru and CO's barrier to burning among O on Rh (with 0.44 of a layer, against the measured 0.5), and the mean absolute error was 0.18 eV (20% of the mean size) in rev-vdW-DF2, 0.33 (37%) in r²SCAN+rVV10, 0.18 (21%) in optB88-vdW and 0.27 (30%) in RPBE. These are too few for a pass.", "A lower arrangement may exist. A fragment that is no step's reactant has seldom had such a start.", "Of 161 random states and tops on covered faces, a search twice as long from another seed found one lower by over 0.1 eV for 29 (18%), by 1.12 eV at most, and only a higher one for 25. It found one for 1 of the 2 that had none.", "In 14 random cases with no spin in the narrower cells, VASP's r²SCAN+rVV10 gave the saddles' heights over their two ends within 0.008 eV of this program's on average (1.0% of their mean size), and 0.04 eV at worst."], "outcome": "On the lowest proposed path DFT couldn't converge this step's saddle, so the barrier is only an estimate, which may be too high or too low. The top is no stationary point: DFT relaxed it with its reacting coordinates held where PET-MAD's path was highest, and with springs on any other bond within the adsorbate that was about to part. Its distances from the slab were held too, as a first relaxation slid away from that point or was otherwise unsound. ", "in_rev-vdW-DF2": {"apart": {"Ru(MeCp)2*": "C to 1 Ru (×2); C to 2 Ru; H to 1 Ru", "H*": "H to 3 Ru"}, "at_the_top": {"bonds_to_the_slab_Å": {"C9–Ru(s)": [2.37], "C11–Ru(s)": [2.1, 2.39, 2.51], "H12–Ru(s)": [1.81], "C13–Ru(s)": [2.31], "H28–Ru(s)": [1.86, 1.89, 1.91]}, "own_bonds_Å": {"Ru1–C6": 2.46, "C2–C6": 1.49, "Ru1–C7": 2.51, "C6–C7": 1.41, "Ru1–C9": 2.34, "C7–C9": 1.43, "Ru1–C11": 2.26, "C9–C11": 1.45, "C11–H12": 1.25, "Ru1–C13": 2.23, "C6–C13": 1.43, "C11–C13": 1.5, "Ru1–C19": 2.17, "C15–C19": 1.49, "Ru1–C20": 2.17, "C19–C20": 1.44, "Ru1–C22": 2.17, "C20–C22": 1.44, "Ru1–C24": 2.18, "C22–C24": 1.43, "Ru1–C26": 2.18, "C19–C26": 1.44, "C24–C26": 1.43}, "bader_charge_e": -0.19, "bader_charges_e": {"Ru1": 0.6, "C2": 0.04, "C6": -0.05, "C7": -0.08, "C9": -0.18, "C11": -0.3, "C13": -0.25, "C15": 0.04, "C19": -0.07, "C20": -0.11, "C22": -0.1, "C24": -0.09, "C26": -0.1}, "work_function_eV": {"the_layer_alone": 5.28, "with_it": 3.99}, "wavenumbers_cm-1": "34 45 50 57 75 99 104 131 139 161 163 195 204 249 303 324 355 366 382 406 415 516 537 567 583 614 619 657 702 743 787 801 808 812 823 829 832 851 884 898 902 948 960 974 1003 1011 1013 1029 1031 1041 1107 1153 1163 1213 1223 1224 1253 1321 1329 1353 1358 1362 1372 1379 1424 1426 1432 1434 1457 1468 1676 2915 2927 2980 2987 2989 3011 3027 3088 3089 3118 3124 3131 3143", "to_the_nearest_spectators_Å": ["H17–H(l) 2.36", "H27–H(l) 2.39", "H4–H(l) 2.55"]}}, "notes": ["Some of the clean face's values are from a cell of another width.", "The clean face's top is no saddle."], "run_times": ["a search for a fragment's layers with the learned potential PET-MAD (138 atoms): 2,236 s on 16 vCPUs (AMD EPYC).", "anneals by molecular dynamics, and relaxations with a learned potential, and not DFT (116 atoms): 110 s on one shared H100.", "relaxations with a learned potential, and not DFT (116 atoms): 1 s on one shared H100.", "rev-vdW-DF2 relaxation of a slab in our DFT code, 5 runs (116 atoms): 65 to 195 s each on 16 vCPUs (AMD EPYC, Intel Xeon).", "rev-vdW-DF2 single point on a slab in our DFT code, with a search for lower electronic states, 3 runs (116 atoms): 39 to 868 s each on 16 vCPUs (AMD EPYC).", "a search for a fragment's poses with the learned potential PET-MAD (127 atoms): 1,724 s on 16 vCPUs (Intel Xeon).", "a search for a step's saddles with the learned potential PET-MAD, 2 runs (128 to 144 atoms): 5,370 to 7,359 s each on 16 vCPUs (AMD EPYC).", "a search for a fragment's poses among spectators with the learned potential PET-MAD (143 atoms): 529 s on 16 vCPUs (AMD EPYC).", "rev-vdW-DF2 search for a saddle and its ends in our DFT code, with the learned potential PET-MAD choosing the steps (144 atoms): 19,499 s on 16 vCPUs (AMD EPYC).", "r²SCAN+rVV10 single point on a slab in our DFT code, with a search for lower electronic states, 2 runs (116 to 144 atoms): 326 to 692 s each on 16 vCPUs (AMD EPYC, Intel Xeon).", "optB88-vdW single point on a slab in our DFT code, with a search for lower electronic states, 2 runs (116 to 144 atoms): 128 to 245 s each on 16 vCPUs (AMD EPYC, Intel Xeon).", "RPBE single point on a slab in our DFT code, with a search for lower electronic states, 2 runs (116 to 144 atoms): 71 to 363 s each on 16 vCPUs (AMD EPYC, Intel Xeon).", "rev-vdW-DF2 relaxation of a held top in our DFT code, with the learned potential PET-MAD choosing the steps (144 atoms): 473 s on 16 vCPUs (AMD EPYC).", "a run of our DFT code that needed more memory (144 atoms): 836 s on 16 vCPUs (AMD EPYC).", "rev-vdW-DF2 single point on a slab in our DFT code, with a search for lower electronic states (144 atoms): 513 s on 32 vCPUs (AMD EPYC).", "rev-vdW-DF2 force constants of an adsorbate by finite differences in our DFT code, 5 runs (144 atoms): 1,798 to 3,302 s each on 16 vCPUs (AMD EPYC, Intel Xeon)."]}